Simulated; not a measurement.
{"formula": "Y2NiB4O10", "space_group": "P2_1/c", "property": "magnetic ground state among collinear orders", "method": {"name": "r²SCAN+U (U = 2.4 eV on Ni)", "program": "dft", "known_error": "On oxides and halides with a U in our tests, it told rightly whether a magnet has a net moment or is an antiferromagnet in 158 of 184, missed measured ordered moments by 0.3 μB on average, and gave an order to 10 of 11 that really have none. Its competing phases and elements may have used any of our builds. Put on one zero, their energies agreed within 0.13 meV per atom in nine of ten, but about one magnetic run in fifty ended in another state."}, "notes": ["The moments are spins alone, and a site's is that within a sphere whose radius is about 0.4 of its atom's shortest bond.", "A label such as O1 counts that element's sites, in the structure's order.", "In our tests on oxides of divalent Mn or Ni, the gap in r²SCAN with a U was mostly too narrow, by up to 1.8 eV."], "caution": "Some of these results are doubtful; see the notes after them.", "values": {"magnetic_order": "ferromagnetic", "kind_of_order_is_decided_in_this_method": false, "net_moment_μB_per_formula_unit": 2.0, "magnetisation_T": 0.15, "site_moments_μB": {"Ni": 1.67, "O1": 0.03, "O3": 0.04, "O5": 0.04}, "list_of_orders": [{"order": "spins opposed in none of the Ni–Ni pairs at 4.52 Å, all at 5.92 Å and none at 7.24 Å", "energy_meV_per_magnetic_atom": 0.0}, {"order": "spins opposed in none of the Ni–Ni pairs at 4.52 Å, half at 5.92 Å and none at 7.24 Å", "energy_meV_per_magnetic_atom": 0.0}, {"order": "parallel spins", "energy_meV_per_magnetic_atom": 0}, {"order": "spins opposed in none of the Ni–Ni pairs at 4.52 Å, half at 5.92 Å and all at 7.24 Å", "energy_meV_per_magnetic_atom": 0.0}, {"order": "spins opposed in all of the Ni–Ni pairs at 4.52 Å, none at 5.92 Å and none at 7.24 Å", "energy_meV_per_magnetic_atom": 0.2}]}, "structure": {"cell": {"a": 4.516, "b": 7.241, "c": 9.372, "beta": 91.37}, "sites": [["Y", "4e", 0.0041, 0.1011, 0.6653], ["Ni", "2a", 0, 0, 0], ["B", "4e", 0.4639, 0.0966, 0.1601], ["B", "4e", 0.4716, 0.7363, 0.0856], ["O", "4e", 0.2236, 0.5964, 0.3344], ["O", "4e", 0.2509, 0.6095, 0.0401], ["O", "4e", 0.3222, 0.5913, 0.6423], ["O", "4e", 0.3285, 0.1714, 0.2939], ["O", "4e", 0.3326, 0.2061, 0.0362]], "relaxed_in": "r²SCAN+U (U = 2.4 eV on Ni)", "starting_structure": "a guess, made by putting other elements into another crystal's structure, and relaxing or resizing it with learned potentials"}, "ground_state": {"method": "r²SCAN+U", "program": "dft", "energy_above_hull_meV_per_atom": 0}, "notes_on_the_results": {"notes": ["By their coarse meshes of k-points, the list's energies can be several meV off.", "The lowest orders that were compared lie within 1 meV per magnetic atom of each other, so in this method the crystal would order only below about 10 K, if at all, unless other pairs of spins couple more strongly.", "The magnetic order is undecided, since the lowest states are too close to rank with confidence. One of them has opposed spins and no net moment, and the values are for another.", "This is the lowest state found from nine collinear starts. The list's distances and energies, per Ni, are from rougher runs with fewer k-points, on the structure relaxed from parallel spins. With the full k-points, and relaxed only where that promised a gain, the best other state lies within 0.1 meV per Ni of it. The gap depends on the order: in r²SCAN+U and on the same k-points, another state, with opposed spins and no net moment, has a gap that is 0.09 eV wider. The list leaves out further states, from +0.2 up."]}}